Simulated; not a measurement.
{"formula": "W3Te2Se2S2", "space_group": "P3m1", "property": "effective masses", "method": {"name": "r²SCAN+rVV10 without spin–orbit coupling or phonons, as the bare bands' conductivity masses, averaged over each edge's carriers at 300 K", "program": "The DFT code and BoltzTraP2 26.3.1", "known_error": "Our tests don't cover masses that fail their checks, or that are from a gap under 0.1 eV."}, "notes": ["Carrier masses, by BoltzTraP2 on the DFT code's bands in r²SCAN+rVV10 without spin–orbit coupling, whose gap is 0.06 eV. They are averaged over the carriers in all of a band edge's valleys at 300 K, with one relaxation time. The figures in these notes are only a guide, and aren't given as values.", "Values are capped at 50 mₑ. A heavier mass is only rough, and the interpolation's noise can make it far too light."], "caution": "Some of these results are doubtful; see the notes after them.", "structure": {"cell": {"a": 3.323, "c": 20.616}, "sites": [["W", "1a", 0, 0, 0], ["W", "1a", 0, 0, 0.3669], ["W", "1b", "1/3", "2/3", 0.6743], ["Te", "1b", "1/3", "2/3", 0.0916], ["Te", "1b", "1/3", "2/3", 0.9083], ["Se", "1b", "1/3", "2/3", 0.2865], ["Se", "1b", "1/3", "2/3", 0.4472], ["S", "1a", 0, 0, 0.6009], ["S", "1a", 0, 0, 0.7478]], "relaxed_in": "r²SCAN+rVV10", "starting_structure": "a calculated one from the Alexandria database"}, "values": {"electron_mass_mₑ": null, "hole_mass_mₑ": null}, "ground_state": {"method": "r²SCAN+rVV10", "program": "dft", "energy_above_hull_meV_per_atom": 81, "magnetic_order": "none"}, "notes_on_the_results": {"notes": ["Electrons, whose edge lies at K: 0.28 mₑ in the ab plane and over 79000 along c, with a harmonic mean of 0.42. Their density-of-states mass, with all bands and valleys, is 1.09 mₑ. At the edge's own wavevector, the next band lies 0.93 eV higher. Among the states within 0.1 eV of the edge, that vertical distance falls to about 0.91 eV.", "Holes, whose edge lies at L: 0.50 mₑ in the ab plane and 66000 along c, with a harmonic mean of 0.75. Their density-of-states mass, with all bands and valleys, is 3.24 mₑ. At the edge's own wavevector, the next band lies 1.27 eV lower. Among the states within 0.1 eV of the edge, that vertical distance falls to about 0.54 eV.", "With a gap under 0.1 eV the masses are unsure, since a slight error in the levels could close it, or change a light mass greatly.", "The remaining notes are on the crystal's structure and ground state.", "In r²SCAN+rVV10, a gap as narrow as this crystal's is often half the real one, or less.", "Spin–orbit coupling takes the ground state's density of states at the Fermi level from 0.00 to 0.04 per eV per atom."]}, "run_times": {"this_property": ["r²SCAN+rVV10 single point with band energies, 2 runs (9 atoms, 288 k-points): 17 s (bands at 1 k-point) and 27 s (bands at 40 k-points) on 4 vCPUs (AMD EPYC).", "r²SCAN+rVV10 single point with band energies, 5 runs (9 atoms, 288 k-points): from 12 s (bands at 251 k-points) to 32 s (bands at 320 k-points) on 16 vCPUs (AMD EPYC), summing to 1.7 min.", "BoltzTraP2, band interpolation and Boltzmann transport (9 atoms, 4 bands, 603 irreducible k-points): 25 s on 4 vCPUs (AMD EPYC).", "Together these used 32 vCPU-minutes."]}}